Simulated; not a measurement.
{"formula": "Sn2Sb2Te5", "space_group": "P-3m1", "property": "relaxed structure and formation energy", "method": {"name": "r²SCAN+rVV10", "program": "our DFT code", "known_error": "On layered crystals in our tests, it missed measured formation enthalpies by 0.08 eV per atom and volumes by 1.9% on average. Its competing phases and elements may have used any of our builds. Put on one zero, their energies agreed within 0.13 meV per atom in nine of ten, but about one magnetic run in fifty ended in another state."}, "notes": ["A learned potential took the relaxation's first steps, and DFT finished it. No distortion of lower symmetry was looked for, except any that an order of spins or orbitals brings, so the crystal may be unstable against one.", "The hull is built from a list of measured and predicted phases of these elements, in the same method. Most of those were relaxed by a learned potential and then loosely by DFT, which in a few left the potential's cell as it was.", "A label such as Te1 counts that element's sites, in the structure's order.", "The formation energy is relative to grey Sn, rhombohedral Sb and trigonal Te.", "Without spin–orbit coupling, a narrow gap in r²SCAN+rVV10 of a compound of Sb, Te, Hg or Tl can be too wide as well as too narrow.", "With spin–orbit coupling a gap in r²SCAN+rVV10 is usually too narrow, so it needn't be nearer the real one than the gap without."], "caution": "Some of these results are doubtful; see the notes after them.", "values": {"formation_energy_eV_per_atom": -0.199, "energy_above_hull_meV_per_atom": 2, "cohesive_energy_eV_per_atom": 2.98, "band_gap_eV": 0.31, "gap_is_direct": false, "least_direct_gap_eV": 0.35, "density_g_per_cm3": 6.39, "volume_Å3_per_atom": 32.3, "magnetic_order": "none", "formation_energy_with_spin_orbit_eV_per_atom": -0.188, "band_gap_with_spin_orbit_eV": 0.0, "states_at_fermi_level_with_spin_orbit_per_eV_per_atom": 0.003, "dimensions_of_bonding": 2, "is_polar": false, "nearest_neighbours_Å": {"Sb–Te": 3.01, "Sn–Te": 3.13}, "neighbours": {"Sn": "6 Te (3 at 3.13 and 3 at 3.15 Å) [SnTe₆ octahedron]", "Sb": "6 Te (3 at 3.01 and 3 at 3.20 Å) [SbTe₆ octahedron, angles 86 to 93°]", "Te1": "6 Sn at 3.15 Å", "Te2": "3 Sb at 3.01 Å", "Te3": "3 Sn at 3.13 Å and 3 Sb at 3.20 Å"}, "lowest_mixture_of_other_formulas": [{"formula": "SnSb6Te10", "space_group": "R-3m", "share_of_atoms": 0.63, "formation_energy_eV_per_atom": -0.151, "structure_is_by_analogy": true}, {"formula": "SnTe", "space_group": "Fm-3m", "share_of_atoms": 0.37, "formation_energy_eV_per_atom": -0.283, "structure_is_from": "the Materials Project"}], "energy_above_that_mixture_meV_per_atom": 2}, "structure": {"cell": {"a": 4.369, "c": 17.587}, "sites": [["Sn", "2d", "1/3", "2/3", 0.1076], ["Sb", "2c", 0, 0, 0.3246], ["Te", "1a", 0, 0, 0], ["Te", "2d", "1/3", "2/3", 0.4179], ["Te", "2d", "1/3", "2/3", 0.7872]], "relaxed_in": "r²SCAN+rVV10", "before_relaxation": {"source": "a calculated one, made by putting other elements into a structure from the Materials Project or the Crystallography Open Database and relaxing it with the learned potential PET-OMat", "space_group": "P-3m1", "cell": {"a": 4.447, "c": 17.898}, "sites": [["Sn", "2d", "1/3", "2/3", 0.1068], ["Sb", "2c", 0, 0, 0.319], ["Te", "1a", 0, 0, 0], ["Te", "2d", "1/3", "2/3", 0.4087], ["Te", "2d", "1/3", "2/3", 0.7905]]}}, "notes_on_the_results": {"notes": ["The values with spin–orbit coupling rest on a further run, with no atom moved. All the others leave it out. In our tests on six compounds, our DFT code and VASP differed by 0.01 eV per atom on average in the coupling's effect on the formation energy. The states at the Fermi level that it has with the coupling are averaged over about 0.1 eV, and the mesh of k-points doesn't resolve so few.", "With a gap as narrow as this crystal's, r²SCAN+rVV10 can put the wrong valley lowest, as it does in Ge.", "Through its 6 Te, Sn shares edges with 9 Sn and 3 Sb, and corners with 3 Sn (Sn–Te–Sn 180°) and 3 Sb. Through its 6 Te, Sb shares edges with 3 Sn and 6 Sb, and corners with 3 Sn.", "The strongest bonds, judged by their lengths, form layers, and the shortest contact between those is Te–Te at 3.84 Å.", "Another structure of this formula, one from Alexandria in space group P-3m1 too but with its atoms arranged differently, lies 15 meV per atom above the crystal.", "No moments survive from a start with parallel spins.", "The band gap is indirect, from Γ to a point near k = (0.06, 0.06, 0). At their nearest, the two edges' k-points lie 0.16 Å⁻¹ apart. The least direct gap lies at Γ. Here k is in the reciprocal axes of the conventional cell.", "With spin–orbit coupling any gap is at most 0.03 eV."]}, "run_times": {"relaxation_and_ground_state": ["The learned potential PET-MAD, first guess at the structure, which DFT may not use (9 atoms): 11 s on 4 vCPUs (AMD EPYC).", "Our DFT code, r²SCAN+rVV10 single point, 4 runs (9 atoms): from 9 s (72 k-points, light settings) to 12 s (72 k-points, spin-polarised, light settings) on 4 vCPUs (AMD EPYC), summing to 44 s.", "Our DFT code, r²SCAN+rVV10 relaxation, 2 runs (9 atoms): 10 s (225 k-points, 4 steps) and 11 s (98 k-points, 7 steps) on 16 vCPUs (AMD EPYC).", "Our DFT code, r²SCAN+rVV10 single point with band energies, 2 runs (9 atoms, 98 k-points): 8 s (bands at 56 k-points) and 10 s (bands at 72 k-points) on 16 vCPUs (AMD EPYC).", "Our DFT code, r²SCAN+rVV10 single point with band energies, 2 runs (9 atoms, 98 k-points): 10 s (bands at 14 k-points) and 11 s (bands at 11 k-points) on 4 vCPUs (AMD EPYC).", "Our DFT code, r²SCAN+rVV10+SOC single point with band energies (9 atoms, 72 k-points, bands at 8 k-points): 12 s on 16 vCPUs (AMD EPYC).", "Our DFT code, r²SCAN+rVV10+SOC single point with density of states (9 atoms, 98 k-points, 784-point k-mesh for the density of states): 1.7 min on 16 vCPUs (AMD EPYC).", "Together these used 45 vCPU-minutes."]}}